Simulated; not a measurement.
{"formula": "Ca", "space_group": "Fm-3m", "property": "sound speeds, the Debye temperature, and rough estimates of the thermal conductivity", "method": {"name": "Christoffel's equation for sound, starting from the crystal as relaxed in optB86b-vdW", "program": "VASP 6.6.1", "run_in": "optB86b-vdW", "by_quantity": ["Debye temperature, longitudinal speed of sound, transverse speed of sound: optB86b-vdW, from the elastic constants"], "in_general": "The elastic constants, from strained cells in the ground state's own method, give the speeds and the Debye temperature. Cahill's model gives the conductivity of a glass, and Slack's formula a rough one for the crystal, with no scattering calculated and the anharmonicity guessed from Poisson's ratio. In our test on 51 measured crystals, with r²SCAN's elastic constants, Slack's was typically off by a factor of 2.6, either way. The ground state's own program gives the stresses. Our own scripts fit the elastic constants to them, and apply the published formulas."}, "values": {"longitudinal_sound_speed_of_a_polycrystal_in_km/s": 4.1, "shear_sound_speed_of_a_polycrystal_in_km/s": 2.16, "Debye_mean_of_the_sound_speeds_in_km/s": 2.36, "highest_sound_speed_in_any_direction_in_km/s": 4.53, "lowest_sound_speed_in_any_direction_in_km/s": 1.52, "acoustic_impedance_of_a_polycrystal_in_MRayl": 6.7, "Debye_temperature_from_the_elastic_constants_in_K": 205, "least_lattice_thermal_conductivity_at_300_K_by_Cahill's_model_in_W/(m_K)": 0.38, "lattice_thermal_conductivity_at_300_K_by_Slack's_formula_in_W/(m_K)": null}, "structure": {"cell": {"a": 5.454}, "sites": [["Ca", "4a", 0, 0, 0]], "relaxed_in": "optB86b-vdW", "starting_structure": "a measured one from the Crystallography Open Database"}, "notes_on_the_results": {"notes": ["Sound, from the elastic constants by VASP's optB86b-vdW: in a polycrystal 4.10 km/s lengthwise and 2.16 in shear, from a bulk modulus of 17.4 GPa, a shear modulus of 7.7 GPa and a density of 1.64 g/cm³. Its acoustic impedance is 6.7 MRayl.", "The three waves' speeds in km/s are 3.70, 2.73 and 2.73 along a. Over all directions they range from 1.52 to 4.53.", "Debye temperature: 205 K, from a mean speed of 2.36 km/s, which is over the single crystal's directions and weights the slowest waves most.", "Cahill's model gives 0.38 W/(m K) at 300 K for the conductivity that its lattice would have as a glass, which is roughly the least that it could have.", "In optB86b-vdW it is a metal, whose electrons carry and scatter heat, so Slack's estimate is left out."]}, "run_times": {"this_calculation": ["The learned potential PET-OMat, finite-difference Hessian to precondition DFT's relaxation, 2 runs (1 atom): 1 s each on 4 vCPUs (AMD EPYC).", "VASP, optB86b-vdW relaxation in a fixed cell for the elastic constants, 2 runs (1 atom, 21×21×21 k-mesh, 1 step): 76 to 95 s each on 16 vCPUs (Intel Xeon).", "Together these used 46 vCPU-minutes."]}}